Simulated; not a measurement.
{"formula": "BaCaLa2In4", "space_group": "R-3m", "property": "orbital make-up of the electronic states", "method": {"name": "r²SCAN, with Löwdin's projections of the states", "program": "our DFT code", "known_error": "In our tests on 61 crystals, our DFT code and VASP agreed within 0.05 eV on a centre and 1 point on a share nine times in ten, but another choice of orbitals often changes a share by 10 to 60% of itself, and typically moves a centre by 0.1 eV, or by 0.3 for an early metal's d and 0.7 for a metal's p."}, "notes": ["Our DFT code projects the states on free atoms' orbitals, made orthogonal by Löwdin's method, and our own script averages over energy, so counts and shares are approximate.", "A shell's centre is the mean energy of the middle 80% of its filled states, over all its element's atoms, and its marks are the means around their 10% and 90% points. Its count includes its share of the bonds, so a formally empty shell has one too.", "Energies are from the Fermi level, and states are counted down to −12 eV, or −17 for Ba 5p, La 5d, In 5s and In 5p. A shell may have gaps between its marks, so its centre is a mean and needn't be a level. Weight in a distant band can pull a mark far out, and the centre too.", "Densities of states are of both spins, and are converged to about 5%, except beside narrow peaks and in dips. Those at the Fermi level are averaged over about 0.1 eV, so beside a steep edge they take in its tail.", "The rest of the states lies in shells that aren't named, such as most elements' outer s, or in no orbital, as between the atoms. Most metals' empty p shells aren't projected on, so their neighbours' counts and shares take in part of that weight.", "The empty d shells of Ba and Ca are projected on for the shares, and not for the counts.", "The d shells of Ba, Ca and La are wide enough to take in part of the neighbours' states, so their weight in the filled states and at the Fermi level can be too high.", "The f shell of La is empty in the free atom, so its count is mixed in from other states, and its weight in the filled states and at the Fermi level depends much on the projection.", "These states are calculated without spin–orbit coupling, which would split Ba 5p and In 5p."], "values": {"filled_shells": {"Ba 5p": {"electrons_per_atom": 5.9, "centre_eV": -13.64, "lower_mark_eV": -13.8, "upper_mark_eV": -13.1}, "La 5d": {"electrons_per_atom": 2.2, "centre_eV": -1.9, "lower_mark_eV": -5.3, "upper_mark_eV": -0.2}, "La 4f": {"electrons_per_atom": 0.2, "centre_eV": -0.8, "lower_mark_eV": -3.0, "upper_mark_eV": -0.1}, "In 5s": {"electrons_per_atom": 1.4, "centre_eV": -5.26, "lower_mark_eV": -6.2, "upper_mark_eV": -3.4}, "In 5p": {"electrons_per_atom": 2.3, "centre_eV": -1.37, "lower_mark_eV": -3.8, "upper_mark_eV": -0.3}}, "states_at_the_fermi_level_per_eV_per_atom": 0.62, "mean_states_per_eV_per_atom_in_ranges_from_the_fermi_level": {"−1.5 to 0 eV": 0.73, "−0.3 to 0 eV": 0.79, "0 to 0.3 eV": 0.68, "0 to 1.5 eV": 1.16}, "shares_at_the_fermi_level_percent": {"In 5p": 37, "La 5d": 31, "Ba 5d": 12, "Ca 3d": 6, "La 4f": 5, "In 5s": 3, "the rest": 4}, "states_at_the_fermi_level_per_eV_per_atom_of_its_element": {"Ba 5d": 0.6, "Ca 3d": 0.31, "La 5d": 0.77, "La 4f": 0.12, "In 5s": 0.042, "In 5p": 0.46}}, "structure": {"cell": {"a": 5.639, "c": 28.166}, "sites": [["Ba", "3a", 0, 0, 0], ["Ca", "3b", 0, 0, 0.5], ["La", "6c", 0, 0, 0.2463], ["In", "6c", 0, 0, 0.1277], ["In", "6c", 0, 0, 0.381]], "relaxed_in": "r²SCAN", "starting_structure": "a calculated one from the Alexandria database"}, "ground_state": {"method": "r²SCAN", "program": "our DFT code", "energy_above_hull_meV_per_atom": 75, "magnetic_order": "none"}, "notes_on_the_results": {"notes": ["Within 1.5 eV of the Fermi level the density of states, per eV and atom and averaged over about 0.1 eV, is highest (2.60) at the upper end of that range. Within 1.5 eV of the Fermi level it is lowest (0.49) at +0.55 eV."]}, "run_times": {"this_property": ["Our DFT code, r²SCAN single point with density of states, 2 runs (8 atoms, 8×8×8 k-mesh, 14×14×14 k-mesh for the density of states): 28 to 34 s each on 16 vCPUs (AMD EPYC).", "Of these, the runs added for the analysis of the shells (methods run: r²SCAN) used 9.1 vCPU-minutes.", "Of these, the runs added for the analysis of the Fermi level (methods run: r²SCAN) used 7.5 vCPU-minutes.", "A calculation may also rest on runs that weren't added for it."]}}